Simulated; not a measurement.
{"formula": "PaNI", "space_group": "R-3m", "property": "electric field gradients and quadrupole couplings", "method": {"name": "r²SCAN+rVV10", "program": "dft", "known_error": "In our tests on 74 crystals, none a known magnet or with a U, 83 quadrupole couplings lay typically 10% from the measured ones, but small ones can be far off, and in four salts with nearly degenerate d orbitals Fe's Mössbauer splittings were mostly 1.6 to 3 times too large."}, "notes": ["The gradients are for atoms at rest. Vzz is the tensor's principal value of largest size. A coupling is the size of eQVzz/h, for the isotope's tabulated quadrupole moment Q (Stone, IAEA, INDC(NDS)-0833, 2021).", "Spin–orbit coupling is left out, which can move the gradients at and beside Pa and I. In our tests it moved some heavy elements' by next to nothing, and Bi's in Bi₂Se₃ by over half.", "The gradients are those of the magnetic state, whose order, uneven filling of the orbitals or slight distortion can give a site a gradient or an asymmetry that the structure's symmetry forbids. Where it makes a site's atoms differ, the largest is given. An NQR line leaves out the hyperfine field of that order, which would split it.", "The remaining notes are on the crystal's structure and ground state.", "Few compounds of Pa have been made, so a missing competing phase is likelier than usual.", "A partly filled 5f shell has several states in r²SCAN, and a calculation can end in one that is up to 0.1 eV per atom above the lowest, with another gap and another ranking of the magnetic orders.", "r²SCAN puts the filled 5f levels of protactinium too high and the empty ones too low, so the real gap may be much wider than r²SCAN's, as it was by 1.5 to 2 eV in our tests of three dioxides.", "r²SCAN+rVV10 can choose the wrong magnetic order, or give one to a crystal that really has none."], "caution": "The crystal's structure or ground state is in some doubt; see the notes after the results.", "structure": {"cell": {"a": 3.933, "c": 32.707}, "sites": [["Pa", "6c", 0, 0, 0.2088], ["N", "6c", 0, 0, 0.1403], ["I", "6c", 0, 0, 0.3867]], "relaxed_in": "r²SCAN+rVV10", "starting_structure": "a calculated one, made by putting other elements into a structure from the Materials Project or the Crystallography Open Database and relaxing it with the learned potential PET-OMat"}, "values": {"sites": {"Pa": {"Vzz_1e21_V_per_m2": null}, "N": {"Vzz_1e21_V_per_m2": -0.4, "asymmetry": 0.0, "isotope": "14N", "quadrupole_coupling_size_MHz": 0.2, "highest_NQR_line_MHz": 0.15}, "I": {"Vzz_1e21_V_per_m2": 8.53, "asymmetry": 0.0, "Vzz_axis": "along c", "isotope": "127I", "quadrupole_coupling_size_MHz": 142, "highest_NQR_line_MHz": 42.6}}}, "ground_state": {"method": "r²SCAN+rVV10", "program": "dft", "energy_above_hull_meV_per_atom": 0, "magnetic_order": "antiferromagnetic"}, "notes_on_the_results": {"notes": ["In 10²¹ V/m², Vzz comes out as +16.2 (asymmetry 0.00) at Pa. That isn't given as a value, since the f shell may be partly filled, and this calculation can't be relied on for which of its orbitals are filled.", "By Löwdin's projections, I's p orbital along the axis of Vzz holds 1.69 electrons, and the two across it 1.72 each on average. These counts move charge from anions to cations, so they compare only between sites with like neighbours, and to about 0.03 electron. In our tests an imbalance of under 0.2 electron followed the gradient poorly.", "The remaining notes are on the crystal's structure and ground state.", "The ground state's moments on protactinium are the spins alone, without the orbital moments that spin–orbit coupling brings. The real moments on protactinium, and their order, may be quite different, or they may vanish."]}, "run_times": {"this_property": ["r²SCAN+rVV10 single point with electric field gradients (6 atoms, 338 k-points, spin-polarised): 2.5 min on 4 vCPUs (Intel Xeon).", "r²SCAN+rVV10 single point (6 atoms, 338 k-points, spin-polarised): 2.4 min on 4 vCPUs (Intel Xeon).", "Together these used 19 vCPU-minutes."]}}